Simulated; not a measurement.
{"formula": "Mg10Ir19B16", "space_group": "I-43m", "property": "plasma frequency and Fermi velocity", "method": {"name": "r²SCAN", "program": "The DFT code and BoltzTraP2 26.3.1", "known_error": "In our tests on 28 metals, its plasma frequencies missed the measured ones by 13% in the median and were mostly too high, most of all in the magnets Fe and FeSn, at 1.7 and 2.6 times the measured."}, "notes": ["BoltzTraP2 interpolated the bands from 47 irreducible k-points. The sums over the Fermi surface are at 300 K, without spin–orbit coupling. The plasma frequency is Drude's, unscreened. All electrons are taken to have one mean free path λ, which isn't calculated. Correlations that make electrons heavier are left out."], "values": {"plasma_frequency_eV": 2.05, "rms_fermi_velocity_1e5_m_per_s": 2.79, "resistivity_times_mean_free_path_1e-16_ohm_m2": 35.4}, "structure": {"cell": {"a": 10.568}, "sites": [["Mg", "8c", 0.1676, 0.1676, 0.1676], ["Mg", "12e", 0.3459, 0, 0], ["Ir", "2a", 0, 0, 0], ["Ir", "12d", 0.25, 0.5, 0], ["Ir", "24g", 0.2481, 0.2481, 0.4304], ["B", "8c", 0.3886, 0.3886, 0.3886], ["B", "24g", 0.1634, 0.1634, 0.5879]], "relaxed_in": "r²SCAN", "starting_structure": "a calculated one from the Materials Project"}, "ground_state": {"method": "r²SCAN", "program": "dft", "energy_above_hull_meV_per_atom": 0, "magnetic_order": "none"}, "notes_on_the_results": {"notes": ["On their own k-mesh, these sums have 0.27 states per eV and atom at the Fermi level."]}, "run_times": {"this_property": ["r²SCAN single point with band energies, 5 runs (45 atoms, 5×5×5 k-mesh): from 26 s (bands at 10 k-points) to 5.4 min (bands at 320 k-points) on 16 vCPUs (AMD EPYC), summing to 12 min.", "BoltzTraP2, band interpolation and Boltzmann transport, 3 runs (45 atoms): from 3 s (6 bands, 10 irreducible k-points) to 3 s (9 bands, 47 irreducible k-points) on 4 vCPUs (AMD EPYC), summing to 9 s.", "Together these used 3.3 vCPU-hours."]}}